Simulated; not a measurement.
{"formula": "Ni3Pt4Si", "space_group": "I4/mmm", "property": "magnetocrystalline anisotropy and orbital moments", "method": {"name": "r²SCAN with spin–orbit coupling, in the projected form, by second variation, summed by tetrahedra", "program": "dft", "known_error": "On 20 ferromagnetic metals in our tests, given their measured structures and orders, it had the measured easy direction for 16 and the anisotropy constant within a factor of two for 10, but another order can reverse its sign. r²SCAN has no unique form for spins that can tilt. On 60 random magnets with small cells, in the DFT code but with smearing, older PAW data and coarser k-meshes, the spin–orbit part in its multicollinear form, which we trust less, differed from the projected form's by a median of 21%, and had the other sign for 6. In the projected form, second variation came within 10% of self-consistent runs for 56 of the 58 of those that had both."}, "notes": ["With so heavy an element, second variation can be a third off a self-consistent result.", "The anisotropy is for 0 K, and includes the dipolar energy. We haven't tested the orbital moments against measurements.", "An element's sites are numbered as they come in the structure.", "The remaining notes are on the crystal's structure and ground state.", "r²SCAN can give a metal moments that are too large, or that the real one lacks, and can choose the wrong order."], "values": {"anisotropy_constant_MJ_per_m3": -3.79, "anisotropy_energy_meV_per_magnetic_atom": -0.83, "easy_plane_at_right_angles_to": "c", "direction_is_clear_of_the_k_point_error": true, "field_that_turns_it_out_of_the_plane_T": 27, "spin_magnetisation_T": 0.35, "orbital_moments_μB": {"spins along c": {"Ni1": 0.0, "Ni2": 0.053, "Pt": 0.05, "Si": -0.005}, "spins along [110]": {"Ni1": -0.019, "Ni2": 0.02, "Pt": 0.049, "Si": -0.006}}}, "structure": {"cell": {"a": 3.866, "c": 14.087}, "sites": [["Ni", "2a", 0, 0, 0], ["Ni", "4e", 0, 0, 0.2487], ["Pt", "8g", 0, 0.5, 0.1215], ["Si", "2b", 0, 0, 0.5]], "relaxed_in": "r²SCAN", "starting_structure": "a calculated one from the Alexandria database"}, "ground_state": {"method": "r²SCAN", "program": "dft", "energy_above_hull_meV_per_atom": 74, "magnetic_order": "ferromagnetic"}, "notes_on_the_results": {"notes": ["Spin–orbit coupling is added to the collinear state by second variation. In r²SCAN the spin moments within atomic spheres are Ni1 0.78, Ni2 0.89, Pt 0.20 μB.", "The spins lie in the plane at right angles to c. Along c they cost 0.83 meV per magnetic atom more, so K = −3.79 MJ/m³, to within about 0.16 from the k-points and how they are summed.", "In meV per magnetic atom, the energy along [110] less that along c is made of −0.90 from spin–orbit coupling in second variation with smearing, +0.07 from removing the smearing and +0.00 from the dipolar fields between the atoms (without a sample's shape). Half the change in each element's spin–orbit energy is Ni +0.50, Pt −1.28, Si +0.00. That splits what two elements cause together equally between them, and would add up to the first part if second order were exact.", "Orbital moments are means over a site's atoms, projected on orthogonalised (Löwdin) atomic orbitals, in second variation, and positive where parallel to the atom's spin.", "As a magnet it has no easy axis, and so no magnetic hardness.", "The dipolar part is summed over the spin density of the run without spin–orbit coupling. It leaves out each atom's field on itself, taking an atom to be all the points that lie nearest to it.", "In its projected form, r²SCAN sees the spin density only along the direction that is being tested, so a tilt of the spins away from that direction has no exchange field.", "By the DFT code's own check, the state without spin–orbit coupling may be unstable. No lower one was sought, and it could have another anisotropy.", "The finest k-mesh has 4,096 points. The directions' energies are summed on it by tetrahedra, which have no smearing but converge more slowly with the k-mesh. The density, the spin and orbital moments and the elements' shares have a Gaussian smearing of 0.1 eV. The PAW data and the cutoff, of 627 eV, are the defaults of the DFT code."]}, "run_times": {"this_property": ["r²SCAN single point (8 atoms, 512 k-points, spin-polarised): 26 s on 4 vCPUs (Intel Xeon).", "NumPy and SciPy, dipolar sum over the spin density: 4 s on 4 vCPUs (Intel Xeon).", "r²SCAN single point with force-theorem magnetic anisotropy, continued from the converged state, 2 runs (8 atoms, 512 k-points, spin-polarised): 61 s and 3.1 min (4,096-point k-mesh for the non-self-consistent bands) on 4 vCPUs (Intel Xeon).", "Together these used 18 vCPU-minutes."]}}